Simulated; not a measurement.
{"film": "amorphous In–Zn oxide (In:Zn = 1:2)", "defect": "one added H", "method": "Plane-wave PAW DFT in our DFT code, at the one k-point (¼, ¼, ¼) and at the film's own fixed lattice. r²SCAN found the structures, with the middle of a smooth cutoff at 330 eV in the searches and then at 540 eV. HSE06, DD-PBE0 and HISS are single points at those structures, at 510 eV. DD-PBE0 has 1/ε∞ = 0.249 of exact exchange, by the film's calculated ε∞, and HISS is a double range-separated hybrid. An even number of electrons was relaxed without spin, and then tested for a lower magnetic state in r²SCAN, but in the hybrids only at saddles with a narrow gap. \"HSE06, relaxed\" is no single point, but has each structure converged again in HSE06. At each charge DFT relaxed starting structures about the site, and for a full shell that stayed there a learned potential proposed more. The lowest form at the site was taken, which needn't be the lowest in the cell. Where hops were searched, it then settled, step by step, into any lower minimum that it reaches with its electrons kept, either over less than 0.2 eV or, if that minimum is no hop away, by a way no higher than its lowest hop. Values are for the settled form unless they say otherwise. H was searched throughout one sphere, of radius 3.5 Å about an O, so its forms lie at different places. At +1 it's a hydroxyl. At −1 it was searched as H⁻ on metal, and separately as a hydroxyl beside two electrons that metals trap within 4.2 Å of the H, and a level takes the lower of those in each method unless it says otherwise. That second search mostly began by drawing two metals together as the O between them made way. It had no learned potential, hops or settling, so how fast its form arises is unknown, and charge 0 wasn't started from it. A formation energy has the Fermi level at the conduction edge, counts O from ½O₂ and H from ½H₂ at rest, and has Kumagai and Oba's correction for a charge's images. A level (q/q′) is the Fermi level at which those charges tie. Levels are counted from the same method's conduction edge in the perfect cell, with its atoms at rest, so a negative one is in the gap and a positive one in the band. A hop moves an O or H by over 1.5 Å to another site, or changes what an H is bonded to. It keeps any trapped electrons at every minimum and saddle on its way, and in r²SCAN has a barrier back of at least 0.15 eV. Its barrier is r²SCAN's highest saddle over the start, with no zero-point energy or correction for images. Where it has several, those within 0.1 eV of that one were tested too, and some lower ones, as where its prefactor is large. Its rate adds the waiting time over any of them that lengthens the wait by a quarter or more in some method. An untested one may still be the slowest. A rate is along that one way, and counts no time in any minimum but the start. A hop's end may fall further. A single hop may be undone, so these aren't the activation energies of diffusion. Rates are from harmonic transition-state theory with quantum modes and no thermal expansion, times Skodje and Truhlar's tunnelling factor for a parabolic barrier. A prefactor is one saddle's rate divided by exp(−barrier/kT), so it includes the zero-point energy, which the barrier leaves out. Every method's rate has r²SCAN's prefactor, in which any other mode within 15 cm⁻¹ of zero counts as 15. A site that has no such form, as one that traps nothing, has no value. A hop is a site's lowest of its sort in r²SCAN, even where the defect would sooner ionise. A site has no value where none of that sort was converged, and may have none where its search suggests a lower one, so those that have one needn't be typical. Nor has it one in a method in which the hop is shallow, with a filled level at its start or a counted saddle over the conduction edge or within 0.3 eV of it. Two sites of a cell that give the same values, as where they lead to one form, count once. Each quantity is over the sites that have it in all the methods shown, and a method that lacks over a fifth of its sites isn't shown. Sites are grouped by the metals about the vacant site, the hydroxyl's O or the hydride, and for a level about the O that was taken out.", "film's_making": "The film is modelled by 7 cubic, periodic and stoichiometric cells of 156 atoms, with no surface and no hydrogen of their own. A learned potential cooled each from a melt, at 10 K/ps from 1,900 to 700 K, at no pressure. 1 more of this film's cells was dropped for beginning to crystallise. r²SCAN relaxed the cells to zero pressure, though a cube keeps a shear stress of about 1 GPa, and aged them: it put a vacancy (neutral, and +2) or a proton at each O, or a hydride beside each metal atom, relaxed, undid that and relaxed again, and kept any form that was over 0.04 eV lower with no O–O or metal–metal bond. A wider search can still find lower ones. A sputtered or ALD film isn't made so, and its structure may differ.", "known_errors": {"levels": "At 34 sites r²SCAN's search was repeated with twice the effort and another seed. Of their 60 forms, 49 kept their energy within 0.05 eV. Seven came out lower, by up to 0.4 eV (about 30% of r²SCAN's gap), and four higher, by up to 0.75. Forms in five compositions were relaxed again in cells eight times as large, in r²SCAN at the lower cutoff and with no new search. Some bare vacancies then gave their electrons to the band, and fell by 0.4 to 1.5 eV (30% of r²SCAN's gap or more), so the small cell can hold forms that a film wouldn't. They were all three neutral ones whose filled level lay within 0.3 eV of the conduction edge, three of 13 from there to 0.7, and seven of nine at +1 within 0.6, but none of 13 deeper forms. With electrons kept at the defect, 39 levels moved by 0.05 eV (root mean square; 4% of that gap), and 81 formation energies by 0.06, but 20 others, in which more than five atoms move over 0.5 Å, by 0.18 (15%). At the same structures, 16 r²SCAN levels differed in VASP by 0.04 eV, and 40 formation energies by 0.07 (root mean squares; 3 and 5% of the gap). From each method's conduction edge, 29 levels lay on average 0.57 eV higher in r²SCAN than in the RPA with G₀W₀'s edge, and 0.40 higher in HSE06 (19 and 14% of G₀W₀'s gap). DD-PBE0's and HISS's differed from the RPA's by 2 and 5% of it (root mean squares), though their gaps are 17% wider. Those tests were made before the hydroxyl was searched at −1. With about twice the starts its energy stayed within 0.05 eV at 17 of 24 sites, fell at six, by up to 0.3 eV (about 25% of r²SCAN's gap), and rose at one, by 0.4. A site then also starts from the whole cell's other minima, which lowered about one in eight, by a median of 0.3 eV and up to 1.2. Others may be missed by as much. In cells eight times as large, 20 forms with two electrons trapped beside one H were relaxed again too. Five of the nine whose filled level lay over r²SCAN's conduction edge or within 0.3 eV of it gave them to the band, but none of 11 deeper ones. With their electrons kept, their levels moved by 0.05 eV (root mean square; 3% of r²SCAN's gap). With the hydroxyl, 13 r²SCAN levels differed in VASP by 0.02 eV (2% of the gap), and 11 lay on average 0.57 eV over the RPA's, HSE06's 0.36 over, DD-PBE0's 0.04 under and HISS's 0.06 over (19, 12, 1 and 2% of G₀W₀'s gap). The correction for images puts its whole charge at the H, which by a model of two point charges lowers its level by about 0.02 eV.", "hops": "At 34 sites r²SCAN's search was repeated with twice the effort and another seed. Of their 50 lowest barriers, 37 stayed within 0.05 eV. The rest moved by a median of 24%, and three several-fold, mostly as the defect began in another form. At the full cutoff and with opposite finite differences, 12 hops' r²SCAN prefactors moved by 0.08 of a decade (root mean square; 20%), but the harmonic approximation itself wasn't tested. Converged again in cells eight times as large, in r²SCAN at the lower cutoff, 61 barriers moved by 0.10 eV (root mean square; 12% of their mean), and most where the defect rearranges the film widely. Nine more had saddles whose filled level lay over r²SCAN's conduction edge or within 0.3 eV of it, and at least four of those ionised. Even with their electrons kept at the defect, the nine fell by 25% on average (17% in HSE06 at those structures), and two by over 75%. At the same structures, 31 r²SCAN barriers differed in VASP by 0.05 eV (root mean square; 6%). Against the RPA at the same structures, 36 barriers of defects with H were on average 12% lower in r²SCAN, and 7 to 8% in HSE06 and DD-PBE0, while HISS's scattered by 12%. For 24 of bare vacancies, the root mean square difference was 5% in HSE06 and DD-PBE0, 10% in r²SCAN and 14% in HISS. "}, "lab_check": {"levels": "We found no measured thermodynamic level or formation energy of this defect in an amorphous film, so those and their trends with composition are unchecked. r²SCAN and HSE06 make H a shallow donor in crystalline ZnO, In₂O₃ and β-Ga₂O₃, as H or muonium is observed to be, while DD-PBE0 and HISS put its (+1/−1) level 0.3 eV under β-Ga₂O₃'s conduction edge. In dense amorphous InGaZnO₄ each method makes the lowest H⁺ stabler than the lowest H⁻ up to the conduction edge, in all eight cells, and in HSE06 no neutral atom was stable at any of 58 sites, as measured carriers and muons imply. A hydroxyl beside two trapped electrons, which was searched after that check, is stabler than the cell's lowest H⁺ at the edge in one of them in DD-PBE0 and HISS, and in none in r²SCAN or HSE06. With no bar set, H⁻'s filled level there (at the 50 or so sites where it stood out from the valence band) was on average 27% shallower in HSE06 than a measured state that grows with H but may be OH's, and 3 to 6% deeper in HISS and DD-PBE0. Five of hydrogen's harmonic wavenumbers in crystalline ZnO and In₂O₃ were 5.3% from measured ones in r²SCAN (root mean square, with the stretches' anharmonicity taken out), which just misses our bar of 5%. HSE06's gap of amorphous InGaZnO₄ is 21% under measured ones, and DD-PBE0's and HISS's are 8 to 9% over.", "hops": "We found no measurement of single hops in a film, or of H⁻'s, so only H⁺'s long-range diffusion was tested. For H⁺ in crystalline In₂O₃, HSE06's diffusivity at 450 °C was 6 times the measured one, within our bar of 30 times, but its activation energy was 44% (0.21 eV) too high, which misses our bar of 25%. In amorphous InGaZnO₄, HSE06's diffusivity (a geometric mean of eight cells) was off from four measured ones by a factor of 12 (from the logarithms' root mean square), within the bar of 30, being about 12 times too low at 100 °C and 19 times too high at 400. Its activation energy was 54% (0.44 eV) over the slope through those four, which misses the bar of 25%, and the other methods' were 46 to 68% over. The search was widened after the first comparison, in which HSE06 had a factor of 14 and 61%. The four are from one study, by way of a later paper's figure, of films rich in H whose ratio we took to be 1:1:1, and don't lie on one line: deuterium's slope up to 200 °C is 0.89 eV, and H's from 300 °C is 1.29. In crystalline ZnO, where we set no bar as measured slopes disagree, HSE06's diffusivity at 300 °C was about 85 times two measured ones, which traps may lower. Models of films' anneals and transistors' drift that were built on like calculations have missed their tests against measurements."}, "density_g/cm³": 6.17, "sites": "28 in 7 cells, each chosen at random, apart from its cell's others", "of_which_are_in_a_lower_form_of_their_cell,_to_which_the_defect_led,_and_needn't_be_typical": 1, "mean_gap_eV": {"r²SCAN": 0.94, "HSE06": 2.04, "DD-PBE0": 2.72, "HISS": 2.94, "HSE06, relaxed": 2.1}, "sites_that_trap_no_further_electrons_in_r²SCAN,_which_alone_searched_them": 0, "other_sites_by_their_stable_charge_at_the_conduction_edge,_before_any_hop": {"r²SCAN": {"+1": 28}, "HSE06": {"+1": 28}, "DD-PBE0": {"+1": 28}, "HISS": {"+1": 28}, "HSE06, relaxed": {"+1": 25}}, "sites_whose_lowest_way_out_found_in_r²SCAN_is_to_ionise,_by_charge": {"−1": 4}, "the level (+1/−1) from the conduction edge, in eV": {"sites": 25, "mean": {"r²SCAN": 1.1, "HSE06": 0.92, "DD-PBE0": 0.63, "HISS": 0.61, "HSE06, relaxed": 0.89}, "standard_deviation": {"r²SCAN": 0.19, "HSE06": 0.19, "DD-PBE0": 0.19, "HISS": 0.2, "HSE06, relaxed": 0.19}, "least": {"r²SCAN": 0.77, "HSE06": 0.53, "DD-PBE0": 0.23, "HISS": 0.17, "HSE06, relaxed": 0.5}, "most": {"r²SCAN": 1.44, "HSE06": 1.29, "DD-PBE0": 0.99, "HISS": 1.07, "HSE06, relaxed": 1.25}, "note": "At 11 of those 25 sites it rests on a form that is shallow in r²SCAN, with a filled level over the conduction edge or within 0.3 eV of it, and half or more of such forms ionised in a larger cell."}, "the level (+1/−1) from the conduction edge once each charge has made the most downhill of its lowest few hops, if any, in eV": {"sites": 24, "mean": {"r²SCAN": 1.09, "HSE06": 0.92, "DD-PBE0": 0.62, "HISS": 0.61, "HSE06, relaxed": 0.88}, "standard_deviation": {"r²SCAN": 0.18, "HSE06": 0.19, "DD-PBE0": 0.19, "HISS": 0.21, "HSE06, relaxed": 0.19}, "least": {"r²SCAN": 0.77, "HSE06": 0.53, "DD-PBE0": 0.23, "HISS": 0.17, "HSE06, relaxed": 0.5}, "most": {"r²SCAN": 1.44, "HSE06": 1.29, "DD-PBE0": 0.99, "HISS": 1.06, "HSE06, relaxed": 1.25}, "note": "At 11 of those 24 sites it rests on a form that is shallow in r²SCAN, with a filled level over the conduction edge or within 0.3 eV of it, and half or more of such forms ionised in a larger cell."}, "the formation energy at charge +1, in eV": {"sites": 25, "mean": {"r²SCAN": -1.16, "HSE06": -1.01, "DD-PBE0": -0.71, "HISS": -0.73, "HSE06, relaxed": -0.97}, "standard_deviation": {"r²SCAN": 0.22, "HSE06": 0.23, "DD-PBE0": 0.23, "HISS": 0.26, "HSE06, relaxed": 0.23}, "least": {"HISS": -1.16}, "most": {"r²SCAN": -0.8, "HSE06": -0.64, "DD-PBE0": -0.34, "HISS": -0.32, "HSE06, relaxed": -0.62}, "HSE06's_mean_by_the_metals": {"In2": "-0.98 at 3 sites", "In2Zn": "-0.95 at 6 sites", "InZn2": "-1.06 at 8 sites", "Zn3": "-0.98 at 5 sites"}}, "the formation energy at charge −1, in eV": {"sites": 26, "mean": {"r²SCAN": 1.0, "HSE06": 0.81, "DD-PBE0": 0.51, "HISS": 0.47, "HSE06, relaxed": 0.77}, "standard_deviation": {"r²SCAN": 0.4, "HSE06": 0.43, "DD-PBE0": 0.43, "HISS": 0.47, "HSE06, relaxed": 0.43}, "least": {"r²SCAN": 0.26, "HSE06": -0.11, "DD-PBE0": -0.42, "HISS": -0.62, "HSE06, relaxed": -0.16}, "most": {"r²SCAN": 1.76, "HSE06": 1.61, "DD-PBE0": 1.31, "HISS": 1.21, "HSE06, relaxed": 1.58}, "note": "At 11 of those 26 sites it rests on a form that is shallow in r²SCAN, with a filled level over the conduction edge or within 0.3 eV of it, and half or more of such forms ionised in a larger cell."}, "the highest filled Kohn–Sham level with over 8% on H, where that is near or over the valence edge, at charge −1, from the conduction edge, in eV": {"sites": 23, "mean": {"HSE06": -1.58, "DD-PBE0": -2.25, "HISS": -2.37, "HSE06, relaxed": -1.64}, "standard_deviation": {"HSE06": 0.26, "DD-PBE0": 0.26, "HISS": 0.3, "HSE06, relaxed": 0.24}, "least": {"HSE06": -1.97, "DD-PBE0": -2.65, "HISS": -2.82, "HSE06, relaxed": -2.01}, "most": {"HSE06": -0.92, "HISS": -1.62, "HSE06, relaxed": -1.03}, "HSE06's_mean_by_the_metals": {"In2Zn": "-1.67 at 3 sites", "InZn": "-1.60 at 7 sites", "InZn2": "-1.43 at 5 sites", "Zn2": "-1.74 at 6 sites"}, "note": "It leaves out any site whose level is buried in the valence band in one of these methods, and so may be too shallow. At 2 of those 23 sites it rests on a form that is shallow in r²SCAN, with a filled level over the conduction edge or within 0.3 eV of it, and half or more of such forms ionised in a larger cell."}, "the trapped electrons' Kohn–Sham level, where it's the highest filled one, at charge −1, from the conduction edge, in eV": {"sites": 26, "mean": {"r²SCAN": -0.08, "HSE06": -0.62, "DD-PBE0": -1.26, "HSE06, relaxed": -0.75}, "standard_deviation": {"r²SCAN": 0.35, "HSE06": 0.48, "DD-PBE0": 0.5, "HISS": 0.59, "HSE06, relaxed": 0.4}, "least": {"r²SCAN": -0.65, "HSE06": -1.38, "DD-PBE0": -2.04, "HISS": -1.99, "HSE06, relaxed": -1.41}, "most": {"r²SCAN": 0.54, "HSE06": 0.26, "DD-PBE0": -0.32, "HISS": 0.08, "HSE06, relaxed": -0.1}, "note": "It leaves out any site whose level is buried in the valence band in one of these methods, and so may be too shallow. At 19 of those 26 sites it rests on a form that is shallow in r²SCAN, with a filled level over the conduction edge or within 0.3 eV of it, and half or more of such forms ionised in a larger cell."}, "the level (+1/−1) from the conduction edge with H⁻ alone at −1, in eV": {"sites": 26, "mean": {"r²SCAN": 1.29, "HSE06": 1.14, "DD-PBE0": 0.84, "HISS": 0.79, "HSE06, relaxed": 1.11}, "standard_deviation": {"r²SCAN": 0.18, "HSE06": 0.17, "DD-PBE0": 0.18, "HISS": 0.19, "HSE06, relaxed": 0.17}, "least": {"r²SCAN": 1.03, "HSE06": 0.91, "DD-PBE0": 0.61, "HISS": 0.46, "HSE06, relaxed": 0.87}, "most": {"r²SCAN": 1.72, "HSE06": 1.56, "DD-PBE0": 1.27, "HISS": 1.24, "HSE06, relaxed": 1.53}, "note": "At 2 of those 26 sites it rests on a form that is shallow in r²SCAN, with a filled level over the conduction edge or within 0.3 eV of it, and half or more of such forms ionised in a larger cell."}, "the formation energy at charge −1 with H⁻ alone, in eV": {"sites": 26, "mean": {"r²SCAN": 1.41, "HSE06": 1.26, "DD-PBE0": 0.95, "HISS": 0.83, "HSE06, relaxed": 1.23}, "standard_deviation": {"r²SCAN": 0.36, "HSE06": 0.38, "DD-PBE0": 0.38, "HISS": 0.41, "HSE06, relaxed": 0.38}, "least": {"r²SCAN": 0.72, "HSE06": 0.52, "DD-PBE0": 0.21, "HISS": 0.01, "HSE06, relaxed": 0.49}, "most": {"r²SCAN": 2.09, "HSE06": 1.96, "DD-PBE0": 1.66, "HISS": 1.56, "HSE06, relaxed": 1.92}, "HSE06's_mean_by_the_metals": {"In2Zn": "1.32 at 3 sites", "InZn": "1.31 at 8 sites", "InZn2": "1.30 at 6 sites", "Zn2": "0.96 at 6 sites"}, "note": "At 2 of those 26 sites it rests on a form that is shallow in r²SCAN, with a filled level over the conduction edge or within 0.3 eV of it, and half or more of such forms ionised in a larger cell."}, "the energy at charge −1 of the hydroxyl beside trapped electrons, over H⁻'s, in eV": {"sites": 24, "mean": {"r²SCAN": -0.29, "HSE06": -0.35, "DD-PBE0": -0.34, "HISS": -0.18, "HSE06, relaxed": -0.36}, "standard_deviation": {"r²SCAN": 0.44, "HSE06": 0.45, "DD-PBE0": 0.45, "HISS": 0.54, "HSE06, relaxed": 0.46}, "least": {"r²SCAN": -1.47, "HSE06": -1.6, "HISS": -1.76, "HSE06, relaxed": -1.62}, "most": {"r²SCAN": 0.28, "HSE06": 0.22, "DD-PBE0": 0.23, "HISS": 0.54, "HSE06, relaxed": 0.19}, "note": "At 19 of those 24 sites it rests on a form that is shallow in r²SCAN, with a filled level over the conduction edge or within 0.3 eV of it, and half or more of such forms ionised in a larger cell."}, "the barrier of the lowest hop found at charge +1 (the proton moves to another O), in eV": {"sites": 22, "mean": {"r²SCAN": 0.72, "HSE06": 0.73, "DD-PBE0": 0.74, "HISS": 0.8, "HSE06, relaxed": 0.74}, "standard_deviation": {"r²SCAN": 0.23, "HSE06": 0.24, "DD-PBE0": 0.24, "HISS": 0.28, "HSE06, relaxed": 0.24}, "least": {"r²SCAN": 0.28, "HSE06": 0.3, "DD-PBE0": 0.3, "HISS": 0.38, "HSE06, relaxed": 0.3}, "most": {"r²SCAN": 1.13, "HSE06": 1.22, "DD-PBE0": 1.23, "HISS": 1.39, "HSE06, relaxed": 1.23}, "HSE06's_mean_by_the_metals": {"In2": "0.93 at 3 sites", "In2Zn": "0.75 at 5 sites", "InZn2": "0.67 at 7 sites", "Zn3": "0.75 at 5 sites"}}, "log10 of the rate per second of the lowest hop found at charge +1 (the proton moves to another O), at 100 °C": {"sites": 21, "mean": {"r²SCAN": 4.4, "HSE06": 4.2, "DD-PBE0": 4.2, "HISS": 3.4, "HSE06, relaxed": 4.2}, "standard_deviation": {"r²SCAN": 3.3, "HSE06": 3.5, "DD-PBE0": 3.5, "HISS": 3.8, "HSE06, relaxed": 3.5}}, "log10 of the rate per second of the lowest hop found at charge +1 (the proton moves to another O), at 250 °C": {"sites": 21, "mean": {"r²SCAN": 6.9, "HSE06": 6.8, "DD-PBE0": 6.7, "HISS": 6.2, "HSE06, relaxed": 6.8}, "standard_deviation": {"r²SCAN": 2.3, "HSE06": 2.5, "DD-PBE0": 2.5, "HISS": 2.7, "HSE06, relaxed": 2.5}}, "log10 of the rate per second of the lowest hop found at charge +1 (the proton moves to another O), at 400 °C": {"sites": 21, "mean": {"r²SCAN": 8.3, "HSE06": 8.2, "DD-PBE0": 8.2, "HISS": 7.8, "HSE06, relaxed": 8.2}, "standard_deviation": {"r²SCAN": 1.8, "HSE06": 1.9, "DD-PBE0": 1.9, "HISS": 2.1, "HSE06, relaxed": 1.9}}, "the barrier of the lowest hop found at charge −1 (H moves among the metals), in eV": {"sites": 24, "mean": {"HSE06": 0.69, "DD-PBE0": 0.69, "HISS": 0.76, "HSE06, relaxed": 0.7}, "standard_deviation": {"HSE06": 0.35, "DD-PBE0": 0.36, "HISS": 0.4, "HSE06, relaxed": 0.35}, "least": {"HSE06": 0.33, "DD-PBE0": 0.33, "HISS": 0.31, "HSE06, relaxed": 0.32}, "most": {"HSE06": 1.66, "DD-PBE0": 1.67, "HISS": 1.9, "HSE06, relaxed": 1.66}, "HSE06's_mean_by_the_metals": {"In2Zn": "0.51 at 3 sites", "InZn": "0.54 at 8 sites", "InZn2": "0.82 at 5 sites", "Zn2": "0.92 at 6 sites"}, "note": "In r²SCAN the defect would probably ionise first at 3 of them, and the hop is shallow at 8 of them, where a larger cell would probably lower its barrier."}, "log10 of the rate per second of the lowest hop found at charge −1 (H moves among the metals), at 100 °C": {"sites": 24, "mean": {"HSE06": 3.9, "DD-PBE0": 3.8, "HISS": 3.0, "HSE06, relaxed": 3.8}, "standard_deviation": {"HSE06": 4.4, "DD-PBE0": 4.4, "HISS": 4.8, "HSE06, relaxed": 4.4}}, "log10 of the rate per second of the lowest hop found at charge −1 (H moves among the metals), at 250 °C": {"sites": 24, "mean": {"HSE06": 6.5, "DD-PBE0": 6.5, "HISS": 5.9, "HSE06, relaxed": 6.5}, "standard_deviation": {"HSE06": 3.1, "DD-PBE0": 3.1, "HISS": 3.3, "HSE06, relaxed": 3.1}}, "log10 of the rate per second of the lowest hop found at charge −1 (H moves among the metals), at 400 °C": {"sites": 24, "mean": {"HSE06": 8.0, "DD-PBE0": 7.9, "HISS": 7.5, "HSE06, relaxed": 7.9}, "standard_deviation": {"HSE06": 2.4, "DD-PBE0": 2.4, "HISS": 2.5, "HSE06, relaxed": 2.3}}, "the barrier of the lowest hop found at charge −1 (from H on metal to a hydroxyl), in eV": {"sites": 5, "mean": {"HSE06": 1.05, "DD-PBE0": 1.06, "HISS": 1.21}, "standard_deviation": {"HSE06": 0.14, "DD-PBE0": 0.14, "HISS": 0.14}, "least": {"HSE06": 0.91, "DD-PBE0": 0.92}, "most": {"HSE06": 1.24, "DD-PBE0": 1.25, "HISS": 1.38}, "note": "In r²SCAN the hop is shallow at 5 of them, where a larger cell would probably lower its barrier."}, "log10 of the rate per second of the lowest hop found at charge −1 (from H on metal to a hydroxyl), at 100 °C": {"sites": 5, "mean": {"HSE06": 0.2, "DD-PBE0": 0.0, "HISS": -1.9}, "standard_deviation": {"HSE06": 1.7, "DD-PBE0": 1.7, "HISS": 1.4}}, "log10 of the rate per second of the lowest hop found at charge −1 (from H on metal to a hydroxyl), at 250 °C": {"sites": 5, "mean": {"HSE06": 3.9, "DD-PBE0": 3.8, "HISS": 2.4}, "standard_deviation": {"HSE06": 1.1, "DD-PBE0": 1.1, "HISS": 0.9}}, "log10 of the rate per second of the lowest hop found at charge −1 (from H on metal to a hydroxyl), at 400 °C": {"sites": 5, "mean": {"HSE06": 6.0, "DD-PBE0": 5.9, "HISS": 4.8}, "standard_deviation": {"HSE06": 0.8, "DD-PBE0": 0.8, "HISS": 0.6}}}